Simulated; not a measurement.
{"formula": "TlTeF5", "space_group": "Pnma", "property": "Bader charges", "method": {"name": "r²SCAN+rVV10, with Bader's analysis of the density", "program": "our DFT code", "known_error": "In our tests on over 100 crystals, our DFT code's and VASP's mean charges of an element differed by 0.01 e in the median, and by about 0.3 e at most, in perchlorates, where our DFT code's match a calculation with all the electrons."}, "notes": ["A Bader charge is not an oxidation state: in a salt it's usually smaller, and in an alloy it also counts how the atoms share the space.", "Our own script averages the atoms' charges, and gives any maximum of the density on a bond between two like atoms of a non-metal or metalloid to those atoms.", "The values leave out spin–orbit coupling.", "The remaining notes are on the crystal's structure and ground state.", "Without spin–orbit coupling, the gap in r²SCAN+rVV10 of a halide of Tl or Pb is typically about 10% too narrow.", "With spin–orbit coupling a gap in r²SCAN+rVV10 is usually too narrow, so it needn't be nearer the real one than the gap without."], "structure": {"cell": {"a": 16.563, "b": 6.104, "c": 4.615}, "sites": [["Tl", "4c", 0.0596, 0.25, 0.1858], ["Te", "4c", 0.3336, 0.25, 0.0358], ["F", "4c", 0.4262, 0.25, 0.7856], ["F", "8d", 0.0965, 0.5147, 0.7086], ["F", "8d", 0.1991, 0.5294, 0.2464]], "relaxed_in": "r²SCAN+rVV10", "starting_structure": "a measured one from the Crystallography Open Database"}, "values": {"mean_charges_e": {"Tl": 0.92, "Te": 2.78, "F": -0.74}, "mean_basin_volumes_Å3": {"Tl": 27.1, "Te": 15.5, "F": 14.6}}, "ground_state": {"method": "r²SCAN+rVV10", "program": "our DFT code", "energy_above_hull_meV_per_atom": 0, "magnetic_order": "none"}, "notes_on_the_results": {"notes": ["The remaining notes are on the crystal's structure and ground state.", "Its volume ends 7% smaller than in the measured structure from which it began. The calculation leaves out thermal and zero-point expansion."]}, "run_times": {"this_property": ["Our DFT code, r²SCAN+rVV10 single point with Bader charges (28 atoms, 84 k-points): 19 s on 16 vCPUs (AMD EPYC)."]}}